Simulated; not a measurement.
{"material": "amorphous SiO₂/largely crystalline HfO₂ with an oxide layer of 75% Sm and 25% Zr", "family": "dipole layers between amorphous silica and largely crystalline hafnia", "design": {"dopant": "Zr", "codopant": "Sm", "share": 75}, "added_cations_1e14_per_cm2": {"Sm": 5.44, "Zr": 1.81}, "method": "Learned potentials made this structure. NEP89 quenched the two films, and PET-MAD relaxed them, and then, with every mass set to 25 u, melted the middle of the stack at 5000 K, held it at 3200 K for 4.5 ps, cooled it to 1400 K in 9 ps and then to 100 K, and relaxed it. r²SCAN in our DFT code at 500 eV (PAW, Γ point, dipole correction) then relaxed it for up to 12 steps, towards 0.12 eV/Å. Atoms tagged 0 stayed where the potentials put them, and those tagged 2 moved as one body. The undoped stacks' and crystalline oxides' values were calculated beforehand in our DFT code, with the same PAW files. A threshold shift is the vacuum step of a blank, which is the same stack with a layer of HfO₂, less this stack's. The learned potential is poor for open 4f shells, so it melted Y in place of Sm, and only the DFT relaxation tells the two apart. There Sm is trivalent, with its 4f electrons held in the core, so their levels are left out of the gap.", "check_against_measurements": "This method missed its check: for six elements, differences between mean shifts were 0.32 V off, where 0.25 was allowed and predicting no change gives 0.44. That supports a large change's direction, and not its size. The other quantities are unchecked. No measured shift was compared for Sm. No measured shift was compared for Zr.", "limits": "There is no silicon channel, gate metal or fixed charge, and the layer was put at the interface by hand. The potentials have no explicit long-range electrostatics. PET-MAD's energies favour large dipoles more than r²SCAN's do, so it probably exaggerates differences between layers. The slab's free faces can set its gap. The melt's height is fixed by an assumed volume for each oxide, which the added thickness mostly repeats.", "note": "This is one small glass. Its step scatters from glass to glass by 0.6 to 1.2 V, depending on the layer, so only the mean of many is a prediction. A state's shares are as our DFT code divides it among the atoms, and another division would give other shares.", "caution": "Some of these results are doubtful; see the notes after them.", "zero_of_the_shifts": "The blank only adds HfO₂ to HfO₂, which should shift nothing, yet its vacuum step lies 0.26 ± 0.05 V from that of the stack with no layer, for an unknown cause. So the zero of these shifts is unsure by about that much, and those from the blank were mostly more negative than the measured ones.", "threshold_shift_of_all_cells_V": {"mean": -0.406, "standard_error": 0.067, "cells": 128, "mean_from_the_stack_with_no_layer": -0.142}, "r2SCAN": {"vacuum_step_hafnia_less_silica_eV": -2.076, "slab_gap_eV": 3.749, "highest_filled_state_shares": {"Si": 0.0, "O": 0.94, "Hf": 0.04, "Zr": 0.01, "Sm": 0.01}, "lowest_empty_state_shares": {"Si": 0.0, "O": 0.39, "Hf": 0.61, "Zr": 0.0, "Sm": 0.0}, "threshold_shift_V": 0.21, "largest_force_left_eV_per_angstrom": 3.136, "dopants": {"Sm": {"effective_coordination_number": 5.44, "oxygen_bond_angstrom": 2.353, "share_of_its_oxygens_on_Si": 0.5, "share_of_its_oxygens_on_Hf": 0.46}, "Zr": {"effective_coordination_number": 5.04, "oxygen_bond_angstrom": 2.062, "share_of_its_oxygens_on_Si": 0.64, "share_of_its_oxygens_on_Hf": 0.55}}, "Si_O_Si_bridges": 39, "oxygens_on_one_Si": 18, "O_O_bonds": 0}, "structure_from_the_learned_potentials": {"cell_angstrom": [10.5, 10.5, 29.0], "elements": "Si O O O O Si O Si O O O O O O O O Si O O O O Si Si O Si Si Si Si O O O O O O O O O Si O O O Si Si O O O Si O Si Si Si Si O O Si O O O O O O O Si Si O O Si Si O Si O O O O O O O Hf O O O O O O Hf Hf Hf Hf Hf Hf Hf O O Hf Hf Hf Hf Hf Hf Hf Hf Hf Hf O O O O O Hf O O O Hf O O Hf O O O O O O O O O O O O O Hf O O Hf O O O O O Hf O O O O O O Zr O Sm O Sm Sm O Sm O Sm O O O O O O O Zr O Sm", "tags": "000001100110010111111111100010001000000110111110011101001001010011111110221112121112121112222121111112212212211121221112221222122211222211122112111111111111111111111", "positions_angstrom": [[9.438, 1.567, 7.151], [3.667, 6.087, 7.311], [10.252, 8.343, 5.531], [7.912, 2.169, 7.304], [0.241, 3.894, 8.432], [0.9, 7.158, 11.229], [7.272, 9.64, 15.476], [0.986, 3.529, 7.059], [6.335, 0.138, 7.066], [2.812, 3.953, 11.921], [2.944, 8.166, 14.615], [3.45, 8.221, 8.834], [4.907, 9.695, 5.174], [1.801, 2.317, 10.046], [9.073, 8.654, 8.03], [7.875, 4.23, 13.284], [2.79, 2.429, 11.329], [6.703, 3.372, 10.896], [1.171, 5.952, 10.135], [7.394, 9.528, 12.933], [2.115, 8.096, 11.832], [6.279, 7.049, 10.529], [7.176, 8.54, 14.213], [0.301, 6.498, 12.63], [10.384, 5.084, 9.503], [6.342, 1.71, 7.421], [2.511, 9.424, 8.244], [1.383, 8.343, 5.734], [10.168, 2.135, 13.224], [2.467, 2.821, 7.181], [5.47, 8.047, 7.114], [5.261, 2.635, 6.605], [5.698, 7.829, 14.266], [9.355, 0.16, 6.37], [1.267, 4.969, 6.385], [10.402, 2.577, 6.295], [9.43, 6.233, 8.771], [3.481, 10.419, 5.586], [10.253, 1.352, 8.545], [1.796, 10.306, 9.352], [5.446, 6.495, 9.232], [2.72, 5.62, 6.064], [6.37, 0.326, 12.87], [9.689, 4.384, 10.771], [5.914, 1.826, 8.958], [6.726, 5.865, 11.533], [10.411, 2.884, 16.793], [7.583, 8.795, 5.785], [6.082, 9.27, 6.25], [5.861, 2.045, 10.531], [3.808, 4.484, 13.119], [9.097, 7.71, 9.344], [2.229, 6.995, 5.3], [0.016, 0.684, 11.032], [9.071, 9.065, 6.442], [2.196, 9.582, 5.015], [0.14, 1.678, 17.913], [1.453, 8.596, 7.34], [3.56, 4.339, 5.398], [7.627, 7.793, 10.021], [3.37, 10.364, 7.226], [10.245, 8.075, 10.464], [4.518, 7.212, 8.123], [3.714, 2.834, 6.084], [8.527, 7.721, 14.48], [2.664, 5.725, 16.249], [0.558, 0.963, 12.532], [6.72, 4.384, 12.165], [5.267, 8.005, 11.337], [0.819, 1.056, 9.694], [6.514, 0.825, 11.343], [3.457, 1.497, 5.155], [0.185, 9.802, 21.958], [3.689, 2.028, 22.166], [1.844, 3.365, 20.324], [0.07, 4.244, 17.758], [3.654, 9.518, 18.247], [7.188, 0.556, 23.547], [5.391, 3.155, 20.302], [7.184, 9.802, 21.96], [3.597, 3.376, 17.953], [2.367, 5.782, 19.178], [1.933, 0.642, 19.592], [5.436, 6.963, 23.978], [0.281, 8.137, 19.792], [3.687, 0.554, 23.546], [6.941, 2.282, 19.15], [7.144, 9.562, 19.808], [4.182, 6.591, 15.321], [1.936, 8.393, 22.443], [8.937, 3.146, 22.462], [8.935, 4.52, 23.932], [1.938, 1.706, 23.982], [1.092, 6.087, 17.277], [5.437, 8.393, 22.442], [10.368, 1.132, 19.811], [1.466, 10.127, 17.458], [3.773, 10.427, 19.988], [6.239, 5.755, 17.671], [3.746, 4.229, 19.68], [3.69, 7.472, 18.964], [7.186, 5.813, 23.557], [3.686, 5.813, 23.556], [5.184, 8.608, 20.246], [8.936, 6.962, 23.978], [5.435, 9.767, 23.909], [10.341, 9.809, 18.835], [1.934, 4.52, 23.931], [5.437, 3.145, 22.463], [4.727, 7.321, 17.202], [10.3, 6.331, 19.213], [5.611, 0.642, 19.544], [0.186, 5.812, 23.556], [3.832, 6.1, 13.277], [3.684, 4.553, 21.977], [0.187, 0.556, 23.546], [6.912, 3.916, 17.989], [9.333, 3.09, 20.153], [9.04, 2.626, 15.958], [0.185, 4.554, 21.976], [5.436, 4.521, 23.931], [7.187, 4.555, 21.976], [2.199, 8.432, 20.386], [0.187, 2.031, 22.167], [8.939, 9.765, 23.91], [1.935, 6.962, 23.976], [7.928, 6.55, 17.519], [3.686, 7.276, 22.161], [0.185, 7.276, 22.159], [8.937, 8.392, 22.443], [8.333, 0.778, 19.812], [8.823, 8.434, 20.376], [1.938, 3.145, 22.462], [8.937, 1.705, 23.984], [7.186, 7.276, 22.16], [7.188, 2.031, 22.168], [3.322, 3.809, 14.47], [4.985, 1.874, 15.773], [0.248, 4.483, 19.837], [5.439, 1.705, 23.985], [1.937, 9.768, 23.911], [4.956, 5.869, 19.346], [7.057, 9.148, 17.968], [3.682, 9.801, 21.958], [2.674, 0.73, 16.438], [3.996, 8.418, 12.777], [4.294, 2.065, 10.949], [9.955, 4.352, 12.809], [5.348, 4.0, 12.951], [9.086, 0.702, 14.687], [8.742, 8.273, 16.658], [5.662, 5.168, 15.829], [6.74, 3.086, 15.598], [1.566, 8.015, 17.962], [5.552, 10.433, 16.764], [1.121, 2.96, 15.78], [10.495, 9.783, 16.094], [2.138, 1.405, 12.436], [6.947, 1.449, 17.377], [4.862, 10.241, 13.139], [7.05, 1.398, 13.928], [0.038, 6.932, 15.928], [3.17, 2.672, 16.114], [0.226, 10.169, 13.441], [0.693, 8.122, 14.179]]}, "structure_after_r2SCAN": {"cell_angstrom": [10.5, 10.5, 29.0], "elements": "Si O O O O Si O Si O O O O O O O O Si O O O O Si Si O Si Si Si Si O O O O O O O O O Si O O O Si Si O O O Si O Si Si Si Si O O Si O O O O O O O Si Si O O Si Si O Si O O O O O O O Hf O O O O O O Hf Hf Hf Hf Hf Hf Hf O O Hf Hf Hf Hf Hf Hf Hf Hf Hf Hf O O O O O Hf O O O Hf O O Hf O O O O O O O O O O O O O Hf O O Hf O O O O O Hf O O O O O O Zr O Sm O Sm Sm O Sm O Sm O O O O O O O Zr O Sm", "tags": "000001100110010111111111100010001000000110111110011101001001010011111110221112121112121112222121111112212212211121221112221222122211222211122112111111111111111111111", "positions_angstrom": [[9.438, 1.567, 7.151], [3.667, 6.087, 7.311], [10.252, 8.343, 5.531], [7.912, 2.169, 7.304], [0.241, 3.894, 8.432], [0.831, 7.12, 11.188], [6.978, 9.56, 15.401], [0.986, 3.529, 7.059], [6.335, 0.138, 7.066], [2.557, 3.811, 12.197], [2.845, 8.026, 14.704], [3.45, 8.221, 8.834], [4.907, 9.695, 5.174], [1.673, 2.324, 10.122], [9.073, 8.654, 8.03], [7.635, 4.161, 13.396], [2.655, 2.382, 11.399], [6.567, 3.225, 11.072], [1.149, 5.919, 10.116], [7.18, 9.424, 12.882], [2.042, 8.04, 11.815], [6.221, 6.998, 10.56], [6.97, 8.428, 14.17], [0.205, 6.438, 12.553], [10.348, 5.062, 9.499], [6.342, 1.71, 7.421], [2.511, 9.424, 8.244], [1.383, 8.343, 5.734], [10.097, 2.042, 13.191], [2.467, 2.821, 7.181], [5.47, 8.047, 7.114], [5.261, 2.635, 6.605], [5.544, 7.646, 14.262], [9.355, 0.16, 6.37], [1.267, 4.969, 6.385], [10.402, 2.577, 6.295], [9.43, 6.233, 8.771], [3.481, 10.419, 5.586], [10.253, 1.352, 8.545], [1.809, 10.318, 9.359], [5.418, 6.478, 9.239], [2.72, 5.62, 6.064], [6.11, 0.188, 12.804], [9.626, 4.374, 10.76], [5.878, 1.85, 8.955], [6.532, 5.763, 11.57], [10.063, 2.719, 16.767], [7.583, 8.795, 5.785], [6.082, 9.27, 6.25], [5.705, 1.981, 10.525], [3.596, 4.522, 13.24], [9.058, 7.694, 9.336], [2.229, 6.995, 5.3], [-0.067, 0.614, 10.991], [9.071, 9.065, 6.442], [2.196, 9.582, 5.015], [-0.139, 1.468, 17.818], [1.453, 8.596, 7.34], [3.56, 4.339, 5.398], [7.604, 7.697, 10.07], [3.37, 10.364, 7.226], [10.205, 8.069, 10.448], [4.518, 7.212, 8.123], [3.714, 2.834, 6.084], [8.388, 7.744, 14.444], [2.522, 6.098, 16.934], [0.469, 0.864, 12.49], [6.496, 4.31, 12.267], [5.217, 7.986, 11.35], [0.781, 1.024, 9.698], [6.156, 0.621, 11.253], [3.457, 1.497, 5.155], [-0.281, 9.469, 21.907], [3.223, 1.695, 22.115], [1.406, 2.993, 20.288], [-0.443, 4.019, 17.788], [3.064, 9.131, 18.064], [6.722, 0.223, 23.496], [4.913, 2.888, 20.271], [6.717, 9.469, 21.909], [3.261, 3.089, 17.894], [1.772, 5.358, 19.224], [1.446, 0.239, 19.54], [4.969, 6.63, 23.927], [-0.216, 7.981, 19.74], [3.221, 0.221, 23.495], [6.373, 2.01, 19.05], [6.621, 9.328, 19.74], [3.94, 6.4, 15.401], [1.47, 8.06, 22.392], [8.47, 2.813, 22.411], [8.468, 4.187, 23.881], [1.471, 1.373, 23.931], [0.51, 5.864, 17.301], [4.97, 8.06, 22.391], [9.883, 0.945, 19.717], [1.081, 9.981, 17.465], [3.311, 9.916, 19.903], [6.019, 5.584, 17.732], [3.275, 3.928, 19.66], [3.112, 7.034, 18.496], [6.719, 5.479, 23.506], [3.219, 5.48, 23.506], [4.732, 8.307, 20.136], [8.469, 6.629, 23.927], [4.968, 9.434, 23.858], [9.767, 9.625, 18.699], [1.468, 4.187, 23.88], [4.971, 2.812, 22.412], [4.7, 7.252, 17.118], [9.866, 6.121, 19.21], [5.054, 0.346, 19.541], [-0.281, 5.479, 23.505], [3.726, 6.116, 13.158], [3.218, 4.22, 21.926], [-0.279, 0.223, 23.495], [6.64, 3.728, 18.094], [8.987, 2.805, 20.124], [8.734, 2.377, 15.921], [-0.281, 4.221, 21.925], [4.97, 4.188, 23.88], [6.72, 4.222, 21.925], [1.745, 8.068, 20.303], [-0.28, 1.698, 22.116], [8.473, 9.432, 23.86], [1.469, 6.629, 23.925], [7.709, 6.386, 17.548], [3.22, 6.943, 22.11], [-0.281, 6.943, 22.108], [8.47, 8.058, 22.392], [7.81, 0.595, 19.689], [8.314, 8.193, 20.32], [1.472, 2.812, 22.412], [8.471, 1.372, 23.933], [6.72, 6.942, 22.109], [6.722, 1.697, 22.117], [3.075, 4.348, 14.769], [4.501, 1.809, 15.35], [-0.109, 4.282, 19.844], [4.973, 1.372, 23.934], [1.471, 9.434, 23.86], [4.402, 5.581, 19.165], [6.621, 9.059, 17.877], [3.215, 9.468, 21.907], [2.348, 0.599, 16.443], [3.876, 8.229, 12.776], [4.148, 2.17, 10.918], [9.79, 4.318, 12.877], [5.106, 3.934, 13.09], [8.84, 0.5, 14.519], [8.445, 8.251, 16.735], [5.459, 5.039, 15.912], [6.41, 2.963, 15.457], [0.821, 7.813, 17.914], [4.969, 10.145, 16.437], [0.804, 3.064, 15.806], [10.274, 9.596, 15.981], [2.07, 1.252, 12.441], [6.187, 1.305, 17.248], [4.67, 10.093, 13.278], [6.788, 1.315, 13.764], [-0.244, 6.481, 15.702], [2.831, 2.522, 16.062], [0.106, 10.062, 13.357], [0.53, 8.011, 14.183]]}, "notes_on_the_results": {"known_limit": "Where our DFT code holds a lanthanide's 4f shell in the core, it uses pslibrary's PAW files with an added f projector. That projector was set by agreement with VASP, so a repeat in VASP isn't wholly independent. "}, "run_times": ["melt and quench of 2 cells with the learned potential PET-MAD, 64 runs (165 atoms): 2,221 to 6,675 s each on 4 vCPUs (AMD EPYC, Intel Xeon).", "r²SCAN relaxation in our DFT code, 128 runs (165 atoms): 161 to 1,222 s each on 16 vCPUs (AMD EPYC, Intel Xeon).", "HSE06 single point in our DFT code, 4 runs (165 atoms): 526 to 1,057 s each on 16 vCPUs (AMD EPYC, Intel Xeon)."]}